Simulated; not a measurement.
{"formula": "C3H12Li2N6O7S", "space_group": "C2/c", "property": "spin–orbit splittings at the band edges", "method": {"name": "r²SCAN with spin–orbit coupling", "program": "dft", "known_error": "In our tests on 11 semiconductors with no atom heavier than tellurium, r²SCAN's split-off energies were typically 5% under the measured ones (in Carrier and Wei, arXiv:cond-mat/0403409), while its gaps are usually too narrow, and its spin splittings have had only one test against measurement (Sakano et al., arXiv:1205.3005)."}, "notes": ["The bands, and so the gap, were made self-consistent with spin–orbit coupling, with no atom moved.", "The crystal has an inversion, which with time reversal keeps every level twofold, so no band's spins are split.", "Coordinates of k are in the reciprocal axes of the conventional cell.", "The remaining notes are on the crystal's structure and ground state.", "The gap in r²SCAN+rVV10 is typically 20 to 30% too narrow, by our tests."], "structure": {"cell": {"a": 17.01, "b": 9.178, "c": 7.678, "beta": 112.79}, "sites": [["Li", "8f", 0.0707, 0.1923, 0.1695], ["C", "4e", 0, 0.4586, 0.25], ["C", "8f", 0.2455, 0.3312, 0.2362], ["O", "4e", 0, 0.3219, 0.25], ["O", "8f", 0.0042, 0.1755, 0.9093], ["O", "8f", 0.0771, 0.0121, 0.3059], ["O", "8f", 0.176, 0.2907, 0.243], ["N", "8f", 0.0639, 0.4646, 0.7306], ["N", "8f", 0.1796, 0.209, 0.6285], ["N", "8f", 0.247, 0.4159, 0.0949], ["H", "8f", 0.0522, 0.3593, 0.6865], ["H", "8f", 0.1043, 0.4753, 0.1912], ["H", "8f", 0.1248, 0.1588, 0.617], ["H", "8f", 0.1816, 0.2478, 0.5066], ["H", "8f", 0.1915, 0.433, 0.9839], ["H", "8f", 0.1967, 0.0496, 0.9073], ["S", "4e", 0, 0.9194, 0.25]], "relaxed_in": "r²SCAN+rVV10", "starting_structure": "a calculated one from the Materials Project"}, "values": {"r²SCAN_gap_without_the_coupling_eV": 6.03, "r²SCAN_gap_with_the_coupling_eV": 6.03, "valence_top_at": "near k = (0.93, 0.07, 0.04)", "conduction_bottom_at": "near k = (0.25, 0, 0.08)", "valence_spin_splitting_meV": 0, "valence_spin_splitting_coefficient_α_eV_Å": 0, "conduction_spin_splitting_meV": 0, "conduction_spin_splitting_coefficient_α_eV_Å": 0}, "ground_state": {"method": "r²SCAN+rVV10", "program": "dft", "energy_above_hull_meV_per_atom": 2, "magnetic_order": "none"}, "notes_on_the_results": {"notes": ["Without the coupling, neither edge is a threefold level that lies clear of the other bands, so no split-off energy is given."]}, "run_times": {"this_property": ["r²SCAN single point, 2 runs (62 atoms): 9 s (24 k-points) and 18 s (75 k-points) on 16 vCPUs (AMD EPYC).", "r²SCAN single point with band energies, 3 runs (62 atoms, 24 k-points): from 12 s (bands at 22 k-points) to 30 s (bands at 65 k-points) on 16 vCPUs (AMD EPYC), summing to 58 s.", "r²SCAN+SOC single point with band energies (62 atoms, 24 k-points, with a search for the band edges over many further k-points): 34 s on 16 vCPUs (AMD EPYC).", "Together these used 32 vCPU-minutes."]}}